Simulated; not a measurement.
{"property": "XPS core-level shifts at a defect", "host": "rock-salt MgO", "formula": "MgO", "space_group": "Fm-3m", "defect": "F on a site of O next to Ga on a site of Mg", "symbol": "F_O–Ga_Mg(0)", "charge": 0, "series": ["Core-level shifts of F in rock-salt MgO", "Core-level shifts of Ga in rock-salt MgO", "Core-level shifts of the host's atoms around a guest on a site of O next to Ga on a site of Mg in rock-salt MgO"], "method": "Every value is calculated by DFT, and not measured, in the plane-wave PAW program VASP 6.6.1. The cell has 160 sites, on a lattice from r²SCAN in our DFT code, with one mean-value k-point, a cutoff of 410 eV, a finer grid for the density than usual and the PAW files F, Ga_d_GW, Mg_GW and O. The start is the lowest state of this charge in an earlier search of many sites, shapes and spins, in r²SCAN and HSE06. Its relaxation is in the meta-GGA r²SCAN, as a closed shell. That state's bonds, charges and core levels are used to choose at most three atoms, within 5.5 Å of the defect. On that structure, r²SCAN, the screened hybrid HSE06 and the GGA PBEsol give each one's binding energy as the difference of two total energies (ΔSCF), without and with a whole core hole. Its electron leaves the cell, the valence electrons relax, and the atoms and the other core electrons are held. The hole has no spin, and there is no spin–orbit coupling. Such an energy holds a constant of the PAW file, so only its shift is given, from a reference in the same supercell. Our own code aligns each cell with the perfect one by its far atoms' core levels, and takes out the potential of a charged defect's images, as Kumagai and Oba's point charges (Phys. Rev. B 89, 195205) in the crystal's calculated static permittivity. Bader charges are from critic2, with the smooth valence density summed in the whole density's basins, so they can differ from all-electron ones. The warm-ups start from neutral atoms' density, which in a charged cell draws a harmless warning from VASP's mixer (BRMIX).", "definitions": "A positive shift is to a higher binding energy. It's that between two peaks of one sample, with one Fermi level, in the limit of few defects. A defect that moves the Fermi level also moves all the peaks together, which isn't counted. A charged defect's own potential is counted, with no screening by free carriers or by a nearby defect of the other sign. The initial-state part is from the Kohn–Sham core level in the ground state, and the screening part is the rest, which is negative where the electrons screen the hole better than at the reference. The final state is the one that an SCF with a closed shell reached, and there are no satellites, widths or intensities. Few atoms lie beside a dilute defect, so a shift doesn't show that its peak could be seen. A small v is a vacancy.", "lab_check": "This method missed its lab check, whose mark was a mean miss of 25%. On 36 shifts of a host's atom with one or two known bonds changed, r²SCAN's mean miss was 0.63 eV, or 56% of the measured shifts' mean size (59% in HSE06 and 52% in PBEsol). Of the 34 that were measured at 0.3 eV or more, it gave 33 the right sign and 1 almost no shift, but it gave the smaller shift of Si–H in silicon the wrong sign. All are lines of O, C, Si, Ge or As, so no metal's line was checked, and none was measured at a lone defect in a bulk crystal. They are of the same bond at a surface, at an interface or in a film, where its strain, screening and charge differ. Our shift was too large in 13 of the 14 where our defect was charged (mostly O–H), and too small in 15 of the 22 where it was neutral. On 6 shifts between two forms of a guest, mostly in heavily doped or implanted samples, r²SCAN's mean miss was 2.55 eV (89%), with every sign right. Most of that miss is from two shifts in SiO₂ between forms of opposite charge, which it made about 2.5 times too large.", "known_error": "In our tests in r²SCAN, a cell about twice as large moved 35 shifts at 16 charged defects by a mean 0.02 eV (1.5% of their mean size) and at most 0.08, and 12 shifts at 6 neutral ones by a mean 0.04 eV (6%) and at most 0.15, at a deep defect in silicon. A cutoff of 600 eV with harder PAW files for the light elements moved 20 shifts by a mean 0.01 eV (0.7%). Like atoms' core levels in the perfect cells differ by up to 0.04 eV, and mostly by under 0.01, so a shift of under 0.1 eV means little. Searching 61 defects again, with three times the random moves, found a lower state at 7 of their 183 stable charges (4%).", "lines": [{"line": "F 1s", "atom": "F1", "which": "the defect's own F", "neighbours_in_r²SCAN": "5 Mg at 1.86 to 2.22 Å", "Bader_charge_in_r²SCAN_e": -0.95, "against": "the line of F_O(+1) in the same crystal", "shift_eV": {"r²SCAN": -1.81, "HSE06": -1.8, "PBEsol": -1.63}, "agreement_between_methods": "The three methods agree on the sign. They span 0.18 eV, or 10% of their mean size.", "parts_in_r²SCAN_eV": {"initial_state": -1.62, "screening": -0.19}, "alignment_and_images_included_in_r²SCAN_eV": -0.33, "reference_sites_in_r²SCAN": [{"neighbours": "6 Mg at 2.21 Å", "Bader_charge_e": -0.94}]}, {"line": "Ga 2p", "atom": "Ga2", "which": "the defect's own Ga", "neighbours_in_r²SCAN": "5 O at 2.10 to 2.29 Å and 1 F at 2.55 Å", "Bader_charge_in_r²SCAN_e": 0.73, "against": "the line of Ga_Mg(+1) in the same crystal", "shift_eV": {"r²SCAN": -1.98, "HSE06": -2.02, "PBEsol": -1.82}, "agreement_between_methods": "The three methods agree on the sign. They span 0.20 eV, or 10% of their mean size.", "parts_in_r²SCAN_eV": {"initial_state": -1.53, "screening": -0.45}, "alignment_and_images_included_in_r²SCAN_eV": -0.34, "reference_sites_in_r²SCAN": [{"neighbours": "6 O at 2.03 Å", "Bader_charge_e": 1.91}]}, {"line": "O 1s", "atom": "O4", "which": "the O whose bonds the defect changes most, or one of several such, which is on or near a site of its own, 2.1 Å from the nearest part of the defect", "neighbours_in_r²SCAN": "1 Ga at 2.10 Å and 5 Mg at 2.11 to 2.14 Å", "Bader_charge_in_r²SCAN_e": -1.6, "against": "the line of O in the perfect crystal", "shift_eV": {"r²SCAN": -0.02, "HSE06": 0.0, "PBEsol": -0.03}, "agreement_between_methods": "The three methods agree that it's within 0.1 eV of zero. They span 0.03 eV.", "parts_in_r²SCAN_eV": {"initial_state": 0.43, "screening": -0.45}, "alignment_and_images_included_in_r²SCAN_eV": 0.05, "reference_sites_in_r²SCAN": [{"neighbours": "6 Mg at 2.10 Å", "Bader_charge_e": -1.67}]}], "structure_in_r²SCAN": {"shape": "One F lies 0.46 Å from a 6-fold site of O, with 5 Mg at 1.86 to 2.22 Å. One Ga lies on a 6-fold site of Mg, with 5 O at 2.10 to 2.29 Å and 1 F at 2.55 Å. Those two atoms are 2.55 Å apart.", "largest_force_eV_per_Å": 0.01, "triplet_above_the_closed_shell_at_this_structure_and_k_point_eV": 3.16, "nearest_and_most_shifted_atoms": {"columns": "atom, x, y and z (Å from the defect's middle), Bader charge (e), and initial-state shift (eV; F 1s, Ga 2p, Mg 2p and O 1s) from its own site in the perfect crystal, or for one of the defect's own atoms from its reference", "rows": ["F1 0.001 -0.002 1.276 -0.95 -1.62", "Ga2 -0.001 0.002 -1.276 +0.73 -1.53", "Mg3 -0.001 0.001 3.133 +1.66 -0.08", "O4 0.002 0.001 -3.371 -1.60 +0.43", "Mg5 2.157 0.001 0.786 +1.68 +0.44", "Mg6 -0.001 -2.158 0.786 +1.68 +0.44", "Mg7 -2.159 0.001 0.783 +1.68 +0.44", "Mg8 -0.001 2.160 0.785 +1.68 +0.44", "O9 2.282 0.001 -1.335 -1.63 -0.27", "O10 -2.284 0.001 -1.335 -1.63 -0.27", "O11 -0.002 2.287 -1.335 -1.63 -0.27", "O12 -0.002 -2.284 -1.335 -1.63 -0.27", "O13 -0.001 -2.106 2.948 -1.67 -0.02", "O14 -2.108 0.001 2.944 -1.67 -0.01", "O15 2.107 0.001 2.950 -1.67 -0.01", "O16 -0.001 2.107 2.947 -1.67 -0.01"]}, "references": {"F_O(+1)": "One F lies on a 6-fold site of O, with 6 Mg at 2.21 Å.", "Ga_Mg(+1)": "One Ga lies on a 6-fold site of Mg, with 6 O at 2.03 Å."}, "primitive_cell_Å": ["2.1019 -2.1019 0.0000", "-2.1019 0.0000 -2.1019", "2.1019 2.1019 0.0000"], "supercell_matrix": [[1, 4, 5], [-1, -2, 3], [3, -2, -1]], "nearest_image_Å": 12.6}, "run_times": ["r²SCAN relaxation in VASP, with core levels and a triplet's single point, 3 runs (160 atoms): 382 to 653 s each on 16 vCPUs (AMD EPYC).", "r²SCAN relaxation of the perfect cell in VASP, with core levels (160 atoms): 172 s on 16 vCPUs (AMD EPYC).", "r²SCAN single point in VASP, and its Bader charges in critic2, 4 runs (160 atoms): 252 to 548 s each on 16 vCPUs (AMD EPYC, Intel Xeon).", "r²SCAN single points without a core hole and with each, in VASP, from a semilocal warm-up, 4 runs (160 atoms): 284 to 897 s each on 16 vCPUs (AMD EPYC, Intel Xeon).", "HSE06 single point without a core hole, in VASP, from a semilocal warm-up, 4 runs (160 atoms): 499 to 808 s each on 16 vCPUs (AMD EPYC).", "HSE06 single point with a core hole, in VASP, from a semilocal warm-up, 6 runs (160 atoms): 434 to 912 s each on 16 vCPUs (AMD EPYC, Intel Xeon).", "PBEsol single points without a core hole and with each, in VASP, from a semilocal warm-up, 4 runs (160 atoms): 120 to 334 s each on 16 vCPUs (AMD EPYC, Intel Xeon).", "PBEsol single point without a core hole, in VASP, from a semilocal warm-up (160 atoms): 72 s on 16 vCPUs (AMD EPYC)."]}